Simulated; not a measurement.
{"material": "C2/m TaTe₂(20-1) on P6₃/mmc Cr₂AlC(0001)", "family": "joints between two conductors", "design": {"substrate": "Cr2AlC", "film": "TaTe2", "fit": 1}, "method": "One abrupt interface between two stoichiometric slabs in vacuum, at 0 K, with the film strained to the substrate. Indices are on the axes of each space group's standard setting. Each crystal was relaxed beforehand in r²SCAN+rVV10 in VASP. The learned potential PET-MAD ranked its faces and endings, and with D3 chose the arrangement, and but for magnetic metals and some other magnets set the film's thinning and inner displacements and each slab's far face, which DFT holds as they are. r²SCAN+rVV10 in our DFT code (PAW, 480 eV, dipole correction) relaxed up to 6 Å on each side of the interface, and the same atoms of each slab alone, for up to three pairs of endings. The values are those of the pair with the highest work of separation less the cost of its two cuts, which is the potential's less what the bare slabs gain in DFT.", "check_against_measurements": {"summary": "The works were compared with published values for 30 pairs. The 6 pairs of solid elements, whose values rest on estimated surface energies, were 0.27 J/m² off (root mean square), but the 24 of a metal on a carbide, nitride or boride, mostly measured as liquid drops and then raised by 28% (the median by which the solid metals' calculated surface energies exceed their liquids' measured surface tensions), were 1.3 J/m² too high on average, and their differences hardly beat predicting none (1.15 against 1.26 J/m²). The work functions of 41 faces, nearly all of elements, were 0.31 eV off, and 0.11 eV too low on average. Works between other compounds, and the distance, are unchecked. About a fifth of the library was added after this comparison: most of its magnets, ordered alloys and semimetals, every crystal of over 24 atoms, and those with Pr, Nd or a noble gas.", "properties": {"work of separation": {"bar": "missed, with an error in a change of 1.18 J/m², against a bar of 0.45 and 1.44 for predicting no change", "least_change_taken_as_resolved": "1.45 J/m²"}, "contact potential": {"bar": "missed, with an error in a change of 0.41 eV, against a bar of 0.30 and 0.82 for predicting no change", "least_change_taken_as_resolved": "0.45 eV"}}}, "warnings": ["Cr₂AlC is taken to have no magnetic order, and so has no spin here, whether or not r²SCAN would give it a moment.", "Nothing tests how far the two crystals would react in time, or whether this interface could be grown. Other faces, endings or oxygen contents can give very different values."], "substrate": {"formula": "Cr2AlC", "space_group": "P6_3/mmc", "lattice_lengths_A": [2.824, 2.824, 12.603], "face": "(0001)", "cells_in_the_ending": 1, "outer_planes_before_relaxing": "Cr, C at 1.1 Å, Cr at 2.1 Å", "on_the_relaxed_bare_face": "each element's outermost atom lies at a depth of 0.0 Å for Cr, 1.0 Å for C and 4.2 Å for Al", "bare_work_function_eV": 4.72}, "film": {"formula": "TaTe2", "space_group": "C2/m", "lattice_lengths_A": [14.91, 3.671, 9.456], "face": "(20-1)", "cells_in_the_ending": 1, "outer_planes_before_relaxing": "Te₂, Te at 0.6 Å, Ta₃ at 2.0 Å", "on_the_relaxed_bare_face": "each element's outermost atom lies at a depth of 0.0 Å for Te and 2.0 Å for Ta", "note": "The lattice lengths are the unstrained crystal's, and the bare levels the strained film's.", "bare_work_function_eV": 4.92}, "fit": "3 cells of TaTe₂(20-1) on 16 of Cr₂AlC(0001), with [010] along [11-20], in 110.5 Å² and 182 atoms; the film is strained by +2.6% and +1.1% in the plane and −1.6% along its normal", "values": {"work_of_separation_J_per_m2": 2.01, "shortest_distance_across_A": 2.51, "contact_potential_eV": 0.2}, "standard_errors": {}, "definitions": {"work_of_separation_J_per_m2": "The energy to part the interface into two relaxed slabs, with the film still strained.", "shortest_distance_across_A": "The shortest distance between an atom of the substrate and one of the film.", "contact_potential_eV": "The film's work function less the substrate's, on the bare faces that join."}, "search": ["the learned potential PET-MAD, with D3's dispersion, relaxed 32 placings of 2 pairs of endings, and has a work of separation of 2.01 J/m² for this one", "Cr₂AlC ends, before relaxing and in one cell of its face, in Cr, C at 1.1 Å, Cr at 2.1 Å", "TaTe₂ ends, before relaxing and in one cell of its face, in Te₂, Te at 0.6 Å, Ta₃ at 2.0 Å"], "other_endings": ["in the same DFT with Cr₂AlC ending in Al, Cr at 2.1 Å, which ranks 1.24 J/m² behind: contact potential +0.42 eV and work of separation 0.74 J/m², with a bare work function of 4.49 eV for Cr₂AlC and Te–Al nearest across (its joined cell's furthest atom, of Ta, moved 0.42 Å)"], "bonding": "shortest distance across 2.51 Å (Te–Cr, the film's atom first); contacts within 1.17 times their covalent radii and 0.7 Å of both atoms' shortest: Te–Cr 16.3 per nm² at 2.51–3.22 Å", "structure": {"cell_A": [[11.297, 0.0, 0.0], [-5.648, 9.783, 0.0], [0.0, 0.0, 38.4]], "symbols": "Al Cr C Cr Al Cr C Cr Al Cr C Cr Al Cr C Cr Al Cr C Cr Al Cr C Cr Al Cr C Cr Al Cr C Cr Al Cr C Cr Al Cr C Cr Al Cr C Cr Al Cr C Cr Al Cr C Cr Al Cr C Cr Al Cr C Cr Al Cr C Cr Al Cr C Cr Al Cr C Cr Al Cr C Cr Al Cr C Cr Al Cr C Cr Al Cr C Cr Al Cr C Cr Al Cr C Cr Al Cr C Cr Al Cr C Cr Al Cr C Cr Al Cr C Cr Al Cr C Cr Al Cr C Cr Al Cr C Cr Al Cr C Cr Te Te Te Ta Ta Ta Te Te Te Te Te Te Ta Ta Ta Te Te Te Te Te Te Ta Ta Ta Te Te Te Te Te Te Ta Ta Ta Te Te Te Te Te Te Ta Ta Ta Te Te Te Te Te Te Ta Ta Ta Te Te Te", "substrate_atoms": 128, "positions_from_the_learned_potential_A": [[-0.0, 1.64, 7.42], [1.41, 0.82, 9.6], [-0.0, 0.0, 10.66], [0.0, 1.63, 11.74], [1.42, 0.81, 13.84], [0.02, 1.61, 15.92], [0.01, 0.0, 17.04], [1.43, 0.81, 18.12], [-1.42, 4.08, 7.42], [-0.0, 3.26, 9.6], [-1.41, 2.45, 10.66], [-1.41, 4.08, 11.74], [0.01, 3.26, 13.83], [-1.39, 4.08, 15.89], [9.88, 2.45, 16.93], [-0.04, 3.24, 18.03], [-2.83, 6.53, 7.42], [-1.41, 5.71, 9.6], [-2.82, 4.9, 10.66], [-2.82, 6.52, 11.74], [-1.41, 5.72, 13.84], [-2.81, 6.56, 15.93], [8.48, 4.88, 16.92], [-1.45, 5.67, 18.04], [-4.24, 8.97, 7.42], [-2.82, 8.16, 9.6], [-4.24, 7.34, 10.66], [-4.24, 8.97, 11.74], [-2.82, 8.16, 13.84], [-4.22, 8.97, 15.95], [-4.22, 7.34, 17.04], [-2.82, 8.17, 18.14], [2.82, 1.64, 7.42], [4.24, 0.82, 9.6], [2.82, 0.0, 10.66], [2.83, 1.63, 11.74], [4.23, 0.81, 13.84], [2.82, 1.61, 15.94], [-2.82, 9.78, 17.07], [4.23, 0.81, 18.11], [1.41, 4.08, 7.42], [2.82, 3.26, 9.6], [1.41, 2.45, 10.66], [1.41, 4.08, 11.74], [2.82, 3.25, 13.83], [1.42, 4.07, 15.93], [1.4, 2.43, 17.03], [2.82, 3.22, 18.04], [-0.0, 6.53, 7.42], [1.41, 5.71, 9.6], [-0.0, 4.9, 10.66], [0.0, 6.52, 11.74], [1.41, 5.71, 13.85], [0.02, 6.55, 15.97], [-0.0, 4.89, 17.01], [1.36, 5.65, 18.12], [-1.42, 8.97, 7.42], [-0.0, 8.16, 9.6], [-1.41, 7.34, 10.66], [-1.41, 8.97, 11.74], [-0.0, 8.15, 13.85], [-1.42, 8.96, 15.96], [-1.42, 7.34, 17.07], [-0.05, 8.18, 18.12], [5.64, 1.64, 7.42], [7.06, 0.82, 9.6], [5.65, 0.0, 10.66], [5.65, 1.63, 11.74], [7.05, 0.8, 13.83], [5.63, 1.6, 15.92], [-0.01, 9.78, 17.05], [7.07, 0.87, 18.02], [4.23, 4.08, 7.42], [5.65, 3.26, 9.6], [4.24, 2.45, 10.66], [4.24, 4.08, 11.74], [5.64, 3.25, 13.83], [4.21, 4.06, 15.91], [4.24, 2.43, 17.01], [5.69, 3.25, 17.98], [2.82, 6.53, 7.42], [4.24, 5.71, 9.6], [2.82, 4.9, 10.66], [2.83, 6.52, 11.74], [4.23, 5.72, 13.84], [2.81, 6.54, 15.99], [2.81, 4.89, 17.05], [4.29, 5.66, 18.02], [1.41, 8.97, 7.42], [2.82, 8.16, 9.6], [1.41, 7.34, 10.66], [1.41, 8.97, 11.74], [2.82, 8.15, 13.85], [1.4, 8.94, 15.96], [1.41, 7.34, 17.14], [2.84, 8.22, 18.13], [8.47, 1.64, 7.42], [9.88, 0.82, 9.6], [8.47, 0.0, 10.66], [8.47, 1.63, 11.74], [9.89, 0.81, 13.83], [8.48, 1.61, 15.88], [2.82, 9.77, 17.0], [9.88, 0.86, 18.02], [7.06, 4.08, 7.42], [8.47, 3.26, 9.6], [7.06, 2.45, 10.66], [7.06, 4.08, 11.74], [8.48, 3.26, 13.82], [7.06, 4.08, 15.87], [7.07, 2.44, 16.91], [8.47, 3.25, 18.04], [5.64, 6.53, 7.42], [7.06, 5.71, 9.6], [5.65, 4.9, 10.66], [5.65, 6.52, 11.74], [7.06, 5.72, 13.83], [5.65, 6.56, 15.93], [5.65, 4.89, 16.93], [7.09, 5.66, 17.99], [4.23, 8.97, 7.42], [5.65, 8.16, 9.6], [4.24, 7.34, 10.66], [4.24, 8.97, 11.74], [5.65, 8.16, 13.84], [4.25, 8.95, 15.94], [4.23, 7.35, 17.08], [5.69, 8.17, 18.08], [2.83, 4.3, 30.98], [4.72, 7.42, 30.91], [8.48, 1.0, 30.48], [4.72, 3.62, 29.09], [2.84, 6.4, 29.03], [4.72, 9.26, 28.98], [-0.93, 2.08, 27.62], [4.72, 5.46, 27.15], [2.83, 8.54, 27.11], [8.47, 1.08, 24.19], [2.81, 4.06, 23.95], [4.85, 7.65, 23.86], [10.38, 0.37, 22.28], [0.63, 2.96, 22.25], [3.12, 6.22, 22.41], [2.81, 8.61, 20.68], [-1.09, 2.19, 20.24], [4.72, 5.33, 20.45], [-0.93, 4.3, 30.98], [0.96, 7.42, 30.91], [4.72, 1.0, 30.48], [0.95, 3.62, 29.09], [-0.93, 6.4, 29.03], [0.95, 9.26, 28.98], [6.6, 2.08, 27.62], [0.96, 5.46, 27.15], [-0.93, 8.54, 27.11], [4.58, 1.0, 23.85], [-1.01, 4.24, 24.14], [0.88, 7.56, 23.58], [6.73, 0.4, 22.25], [8.35, 3.21, 22.28], [-1.25, 6.1, 22.21], [-1.06, 8.68, 20.57], [6.61, 2.21, 20.24], [0.95, 5.4, 20.64], [6.6, 4.3, 30.98], [-2.81, 7.42, 30.91], [0.95, 1.0, 30.48], [8.48, 3.62, 29.09], [6.61, 6.4, 29.03], [-2.82, 9.26, 28.98], [2.83, 2.08, 27.62], [-2.81, 5.46, 27.15], [-4.7, 8.54, 27.11], [0.84, 1.09, 24.27], [6.64, 4.2, 24.29], [-2.9, 7.67, 23.74], [2.34, 0.3, 22.14], [5.06, 3.27, 22.28], [6.66, 6.02, 22.26], [-4.91, 8.51, 20.56], [2.79, 2.35, 20.45], [-2.91, 5.26, 20.25]], "relaxed_positions_A": [[-0.0, 1.64, 7.42], [1.41, 0.82, 9.6], [-0.0, 0.0, 10.66], [0.0, 1.63, 11.74], [1.42, 0.81, 13.81], [0.02, 1.61, 15.88], [0.02, 0.0, 17.01], [1.43, 0.85, 18.02], [-1.42, 4.08, 7.42], [-0.0, 3.26, 9.6], [-1.41, 2.45, 10.66], [-1.41, 4.08, 11.74], [0.01, 3.26, 13.81], [-1.4, 4.08, 15.86], [9.89, 2.45, 16.9], [-0.03, 3.24, 17.97], [-2.83, 6.53, 7.42], [-1.41, 5.71, 9.6], [-2.82, 4.9, 10.66], [-2.82, 6.52, 11.74], [-1.4, 5.72, 13.81], [-2.82, 6.55, 15.88], [8.49, 4.89, 16.89], [-1.44, 5.68, 17.97], [-4.24, 8.97, 7.42], [-2.82, 8.16, 9.6], [-4.24, 7.34, 10.66], [-4.24, 8.97, 11.74], [-2.82, 8.16, 13.81], [-4.23, 8.98, 15.92], [-4.21, 7.36, 17.01], [-2.77, 8.16, 18.02], [2.82, 1.64, 7.42], [4.24, 0.82, 9.6], [2.82, 0.0, 10.66], [2.83, 1.63, 11.74], [4.24, 0.81, 13.81], [2.83, 1.62, 15.88], [-2.81, 9.79, 17.0], [4.25, 0.81, 17.99], [1.41, 4.08, 7.42], [2.82, 3.26, 9.6], [1.41, 2.45, 10.66], [1.41, 4.08, 11.74], [2.83, 3.26, 13.81], [1.42, 4.09, 15.9], [1.42, 2.44, 16.95], [2.83, 3.23, 17.96], [-0.0, 6.53, 7.42], [1.41, 5.71, 9.6], [-0.0, 4.9, 10.66], [0.0, 6.52, 11.74], [1.42, 5.72, 13.83], [0.02, 6.54, 15.92], [-0.0, 4.89, 16.97], [1.38, 5.67, 18.02], [-1.42, 8.97, 7.42], [-0.0, 8.16, 9.6], [-1.41, 7.34, 10.66], [-1.41, 8.97, 11.74], [0.01, 8.15, 13.82], [-1.41, 8.97, 15.89], [-1.41, 7.34, 16.97], [-0.05, 8.18, 18.02], [5.64, 1.64, 7.42], [7.06, 0.82, 9.6], [5.65, 0.0, 10.66], [5.65, 1.63, 11.74], [7.06, 0.8, 13.81], [5.64, 1.62, 15.86], [0.0, 9.78, 16.97], [7.06, 0.86, 17.97], [4.23, 4.08, 7.42], [5.65, 3.26, 9.6], [4.24, 2.45, 10.66], [4.24, 4.08, 11.74], [5.64, 3.26, 13.8], [4.23, 4.08, 15.89], [4.24, 2.43, 16.96], [5.69, 3.24, 17.93], [2.82, 6.53, 7.42], [4.24, 5.71, 9.6], [2.82, 4.9, 10.66], [2.83, 6.52, 11.74], [4.23, 5.72, 13.83], [2.82, 6.54, 15.96], [2.82, 4.89, 17.01], [4.27, 5.67, 17.97], [1.41, 8.97, 7.42], [2.82, 8.16, 9.6], [1.41, 7.34, 10.66], [1.41, 8.97, 11.74], [2.83, 8.15, 13.83], [1.42, 8.95, 15.93], [1.41, 7.34, 17.08], [2.83, 8.19, 18.06], [8.47, 1.64, 7.42], [9.88, 0.82, 9.6], [8.47, 0.0, 10.66], [8.47, 1.63, 11.74], [9.9, 0.8, 13.81], [8.48, 1.61, 15.87], [2.83, 9.78, 17.0], [9.89, 0.86, 17.97], [7.06, 4.08, 7.42], [8.47, 3.26, 9.6], [7.06, 2.45, 10.66], [7.06, 4.08, 11.74], [8.48, 3.26, 13.8], [7.07, 4.08, 15.85], [7.08, 2.44, 16.9], [8.49, 3.26, 17.97], [5.64, 6.53, 7.42], [7.06, 5.71, 9.6], [5.65, 4.9, 10.66], [5.65, 6.52, 11.74], [7.06, 5.72, 13.81], [5.65, 6.55, 15.92], [5.66, 4.89, 16.94], [7.11, 5.68, 17.93], [4.23, 8.97, 7.42], [5.65, 8.16, 9.6], [4.24, 7.34, 10.66], [4.24, 8.97, 11.74], [5.66, 8.16, 13.82], [4.25, 8.96, 15.94], [4.25, 7.35, 17.07], [5.7, 8.18, 18.04], [2.75, 4.23, 30.93], [4.64, 7.35, 30.86], [8.4, 0.93, 30.43], [4.64, 3.55, 29.04], [2.76, 6.33, 28.98], [4.63, 9.19, 28.92], [-1.01, 2.01, 27.57], [4.64, 5.39, 27.1], [2.75, 8.47, 27.05], [8.36, 1.12, 24.21], [2.72, 4.03, 24.01], [4.69, 7.68, 23.77], [10.17, 0.43, 22.25], [0.45, 3.08, 22.21], [2.95, 6.11, 22.42], [2.76, 8.56, 20.69], [-1.18, 2.22, 20.18], [4.55, 5.33, 20.44], [-1.01, 4.23, 30.93], [0.87, 7.35, 30.86], [4.64, 0.93, 30.43], [0.87, 3.55, 29.04], [-1.01, 6.33, 28.98], [0.87, 9.19, 28.92], [6.52, 2.01, 27.57], [0.88, 5.39, 27.1], [-1.01, 8.47, 27.05], [4.54, 0.99, 23.83], [-1.11, 4.27, 24.16], [0.78, 7.58, 23.55], [6.71, 0.41, 22.21], [8.31, 3.22, 22.23], [-1.31, 6.06, 22.17], [-1.13, 8.66, 20.48], [6.43, 2.21, 20.22], [0.89, 5.43, 20.58], [6.52, 4.23, 30.93], [-2.89, 7.35, 30.86], [0.87, 0.93, 30.43], [8.4, 3.55, 29.04], [6.52, 6.33, 28.98], [-2.9, 9.19, 28.92], [2.75, 2.01, 27.57], [-2.89, 5.39, 27.1], [-4.78, 8.47, 27.05], [0.73, 1.13, 24.21], [6.57, 4.22, 24.3], [-2.99, 7.69, 23.63], [2.29, 0.4, 22.13], [5.0, 3.32, 22.31], [6.51, 5.99, 22.25], [-5.01, 8.52, 20.63], [2.57, 2.33, 20.35], [-3.03, 5.34, 20.22]], "largest_force_eV_per_A": 0.054}, "run_times": ["structure search with the learned potential PET-MAD and D3 (182 atoms): 212 s on 16 vCPUs (Intel Xeon).", "r²SCAN+rVV10 relaxation of a slab in our DFT code, 5 runs (54 to 182 atoms): 72 to 811 s each on 16 vCPUs (AMD EPYC, Intel Xeon).", "r²SCAN+rVV10 single point of a slab in our DFT code, 5 runs (54 to 182 atoms): 66 to 527 s each on 16 vCPUs (AMD EPYC, Intel Xeon)."]}